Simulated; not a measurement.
{"subject": "Segregation of C in place of Si to the coincidence interface of Si-terminated CoSi2(111) with N-terminated wurtzite AlN(000-1)", "series": ["Guests in place of Si at the coincidence interface of Si-terminated CoSi2(111) with N-terminated wurtzite AlN(000-1), in which the guest changes", "C in place of Si at the interfaces of CoSi2 (fluorite), in which the other material or the faces that meet changes"], "method": "Plane-wave PAW r²SCAN, at a cutoff of 510 eV, with no spin–orbit coupling, zero-point energy or entropy. The periodic cell has 212 sites and one guest for every 1.10 nm² of the interface, 11.3 Å from its images. Its size is fixed, and its second interface, whose atoms are held, is 12.4 Å away across the CoSi2. The learned potential PET-MAD proposed forms at the interface from 94 starts. r²SCAN relaxed 9 of those forms, mostly the likeliest to be lowest. The perfect crystal, in a cell of 96 sites, was searched likewise. Throughout, the perfect crystal included, the guest replaces one Si atom. It may prefer another sort of site, which isn't compared here. A guest beside a vacancy wasn't tried, and a large one may lie lower there. Nor was it tried on the sites of the AlN or inside that, where it may lie lower. Relaxations ran to 0.015 eV/Å, looser than the program's default, on 4 k-points with a Gaussian smearing of 0.25 eV. Each energy is a single point on 25 k-points, at a smearing of 0.15 eV, with a search for lower electronic states, extrapolated to no smearing. In those the program solves a few k-points and interpolates to the rest, which isn't its default, and the search's trials take a coarser mesh. The other cells' meshes are about as dense. The other methods are such single points on r²SCAN's lowest structures, scaled to their own volume of CoSi2: PBEsol (480 eV, lengths × 0.9993) and RPBE (480 eV, lengths × 1.0144). Neighbours are an element's atoms up to 1.25 times as far as its nearest. A segregation energy is a form's energy less that of the guest's lowest form in the perfect crystal, so a negative one means that the interface binds it. Whether the guest would dissolve or precipitate isn't tested.", "known_errors": "In our tests on 6 cases at interfaces, twice the area moved the lowest segregation energy by 0.04 eV on average (8% of the mean size, and at most 0.11 eV), and the change in the work of separation by 0.07 eV on average (8% of the mean size, and at most 0.18 eV). Harder searches on other potentials found a form over 0.05 eV lower, in the bulk or at the interface, in none of 20 random cases, and on the faces in 4 of 20. None of those tests had a compound wire or SiO2. ", "lab_check": "Too few measurements could be compared to pass or fail our segregation energies at interfaces. Against the only one, a loosely measured enthalpy at Al's interface with Al₂O₃, r²SCAN bound the guest too weakly, by 57% of the measured size.", "clean_interface": {"method": "r²SCAN", "surface_cells_of_wire_and_partner": [9, 13], "angle_between_their_shortest_lattice_vectors_deg": 13.9, "wire_strain_percent": 0, "partner_principal_strains_percent": [0.7, 0.7], "wire_thickness_A": 12.4, "partner_thickness_A": 10.2, "wire_atoms_in_a_full_layer": 27, "wire_atoms_added_at_the_interface": 0, "wires_outer_layers": [{"atoms": 27, "spacing_from_the_partners_first_layer_A": 2.49}], "pairs_across_the_interface": {"Co-Al": {"shortest_A": 2.85, "within_2.96_A": {"pairs_per_nm2": 0.9, "mean_A": 2.85}}, "Co-N": {"shortest_A": 2.1, "within_2.36_A": {"pairs_per_nm2": 2.7, "mean_A": 2.16}}, "Si-Al": {"shortest_A": 2.71, "within_2.78_A": {"pairs_per_nm2": 5.4, "mean_A": 2.74}}, "Si-N": {"shortest_A": 1.81, "within_2.18_A": {"pairs_per_nm2": 9.1, "mean_A": 1.85}}}, "a_layer_of_the_wire": "It has 3 planes, over which its values are means. The outermost plane is 1.77 Å from the partner's first layer.", "work_of_separation_J_m2": 3.28, "work_of_adhesion_against_a_perfect_face_J_m2": 3.28, "work_of_parting_one_layer_within_the_wire_J_m2": 2.78, "found_by": "learned potentials' searches over translations and the number of the wire's formula units, with the lowest forms relaxed in r²SCAN. The orientation and termination were chosen, and the interface was kept sharp."}, "doubts": ["Some of these results are doubtful; see the notes after them."], "in_the_perfect_crystal": [{"form": "in place of Si", "r²SCAN": {"site_without_the_guest": {"neighbours": "4 Co at a mean 2.30 Å and 6 Si at a mean 2.66 Å", "Voronoi_volume_A3": 13.5}, "guest_off_that_site_A": 0.5, "guest_to_neighbours_A": {"Co": [1.9, 1.95, 1.96, 1.96], "Si": [2.38, 2.38, 2.39]}, "guest_Voronoi_volume_A3": 10.0, "largest_move_of_the_host_A": 0.6, "guest_Bader_charge_e": -0.94}}], "at_the_interface": [{"form": "in place of Si, 0.5 Å from the plane", "such_places_per_nm2": 0.91, "r²SCAN": {"site_without_the_guest": {"neighbours": "1 N at a mean 1.84 Å, 3 Co at a mean 2.33 Å and 2 Si at a mean 2.42 Å", "Voronoi_volume_A3": 12.0}, "guest_off_that_site_A": 0.82, "guest_to_neighbours_A": {"N": [1.4], "Co": [1.81, 1.9]}, "guest_Voronoi_volume_A3": 9.9, "largest_move_of_the_host_A": 0.96, "guest_Bader_charge_e": -0.08, "segregation_energy_eV": -0.96}}, {"form": "in place of Si, 2.7 Å from the plane", "such_places_per_nm2": 0.91, "r²SCAN": {"site_without_the_guest": {"neighbours": "4 Co at a mean 2.35 Å and 4 Si at a mean 2.58 Å", "Voronoi_volume_A3": 13.3}, "guest_off_that_site_A": 0.94, "guest_to_neighbours_A": {"Co": [1.78, 1.87, 1.95], "Si": [1.93]}, "guest_Voronoi_volume_A3": 11.0, "largest_move_of_the_host_A": 1.16, "guest_Bader_charge_e": -1.25, "segregation_energy_eV": -0.88}}, {"form": "in place of Si, 2.9 Å from the plane", "such_places_per_nm2": 0.91, "r²SCAN": {"site_without_the_guest": {"neighbours": "4 Co at a mean 2.37 Å and 5 Si at a mean 2.57 Å", "Voronoi_volume_A3": 13.3}, "guest_off_that_site_A": 1.07, "guest_to_neighbours_A": {"Co": [1.81, 1.81, 1.82], "Si": [1.99, 2.24]}, "guest_Voronoi_volume_A3": 10.1, "largest_move_of_the_host_A": 0.94, "guest_Bader_charge_e": -1.18, "segregation_energy_eV": -0.86}}, {"form": "in place of Si, 3.0 Å from the plane", "such_places_per_nm2": 0.91, "r²SCAN": {"site_without_the_guest": {"neighbours": "4 Co at a mean 2.34 Å and 6 Si at a mean 2.62 Å", "Voronoi_volume_A3": 13.1}, "guest_off_that_site_A": 0.8, "guest_to_neighbours_A": {"Co": [1.75, 1.78, 1.79], "Si": [1.95]}, "guest_Voronoi_volume_A3": 10.2, "largest_move_of_the_host_A": 0.91, "guest_Bader_charge_e": -1.12, "segregation_energy_eV": -0.84}}, {"form": "in place of Si, 0.6 Å from the plane", "such_places_per_nm2": 0.91, "r²SCAN": {"site_without_the_guest": {"neighbours": "1 N at a mean 1.88 Å, 3 Co at a mean 2.43 Å and 2 Si at a mean 2.51 Å", "Voronoi_volume_A3": 13.2}, "guest_off_that_site_A": 0.65, "guest_to_neighbours_A": {"N": [1.44], "Co": [1.84, 1.94]}, "guest_Voronoi_volume_A3": 10.5, "largest_move_of_the_host_A": 0.73, "guest_Bader_charge_e": -0.19, "segregation_energy_eV": -0.63}}, {"form": "in place of Si, 2.6 Å from the plane", "such_places_per_nm2": 0.91, "r²SCAN": {"site_without_the_guest": {"neighbours": "4 Co at a mean 2.30 Å and 4 Si at a mean 2.55 Å", "Voronoi_volume_A3": 13.3}, "guest_off_that_site_A": 0.68, "guest_to_neighbours_A": {"Co": [1.83, 1.94, 1.95], "Si": [1.98]}, "guest_Voronoi_volume_A3": 11.1, "largest_move_of_the_host_A": 0.82, "guest_Bader_charge_e": -1.19, "segregation_energy_eV": -0.47}}, {"form": "in place of Si, 0.7 Å from the plane (the tightest site)", "such_places_per_nm2": 0.91, "r²SCAN": {"site_without_the_guest": {"neighbours": "1 N at a mean 1.81 Å, 3 Co at a mean 2.27 Å and 3 Si at a mean 2.49 Å", "Voronoi_volume_A3": 11.2}, "guest_to_neighbours_A": {"N": [1.54], "Co": [2.06, 2.15, 2.17]}, "guest_Voronoi_volume_A3": 9.0, "largest_move_of_the_host_A": 0.33, "guest_Bader_charge_e": -0.78, "segregation_energy_eV": -0.35}}, {"form": "in place of Si, 3.5 Å from the plane (the roomiest site)", "such_places_per_nm2": 0.91, "r²SCAN": {"site_without_the_guest": {"neighbours": "4 Co at a mean 2.38 Å and 5 Si at a mean 2.75 Å", "Voronoi_volume_A3": 15.5}, "guest_off_that_site_A": 0.59, "guest_to_neighbours_A": {"Co": [1.9, 1.94, 1.97], "Si": [2.17, 2.44]}, "guest_Voronoi_volume_A3": 11.2, "largest_move_of_the_host_A": 0.86, "guest_Bader_charge_e": -1.0, "segregation_energy_eV": 0.17}}], "lowest_form": {"segregation_energy_eV": {"r²SCAN": -0.96, "PBEsol": -0.76, "RPBE": -1.0}, "agreement": "The methods agree on the sign. In r²SCAN, PBEsol and RPBE the interface binds the guest. They span 0.24 eV, or 24% of the largest."}, "cohesion": {"method": "The cell is parted between its two materials by 13 Å of vacuum, with a dipole correction, and relaxed. The change in the work of separation is the guest's energy on the faces less that in its lowest form at the interface (Rice and Wang's measure), so a positive one strengthens it and a negative one embrittles it. This is ideal brittle parting, with no plasticity, and it matters only as far as the guest gathers there. r²SCAN relaxed 11 of the potential's forms on the faces. The two materials stay joined at the cell's second interface.", "lab_check": "This sort missed its lab check, of the sign of a guest's effect on adhesion. With the guest in the lowest form that counted on either face, r²SCAN (in some cases r²SCAN+rVV10) had the right sign in 12 of 13 cases where it lowers a measured adhesion, and in 6 of 11 where it raises one (3 of 11 before we found values on oxides' faces unsound, and stopped counting them). With the guest kept on the wire's face those were 9 of 13 and 9 of 11. Most of the measurements are loose, and a bare face can be far more reactive than a real one.", "doubts": ["Some of these results are doubtful; see the notes after them."], "with_the_guest_on_the_face_of_the_wire": {"form": "in place of Si, 3.6 Å beneath the outermost plane of the face of CoSi2", "r²SCAN": {"site_without_the_guest": {"neighbours": "4 Co at a mean 2.31 Å and 6 Si at a mean 2.67 Å", "Voronoi_volume_A3": 13.6}, "guest_off_that_site_A": 0.7, "guest_to_neighbours_A": {"Co": [1.86, 1.92, 1.93, 1.93], "Si": [2.4, 2.42, 2.45]}, "guest_Voronoi_volume_A3": 9.5, "largest_move_of_the_host_A": 1.12, "guest_Bader_charge_e": -0.91, "change_in_work_function_eV": -0.14, "segregation_energy_eV": -1.0}, "change_in_work_of_separation_eV_per_guest": {"r²SCAN": -0.04, "PBEsol": -0.1}}, "with_the_guest_on_the_face_of_the_other_material": {"form": "0.2 Å beyond the outermost plane of the face of AlN, with one Si site left empty on the other face", "r²SCAN": {"site_without_the_guest": {"neighbours": "3 Co at a mean 2.27 Å and 3 Si at a mean 2.61 Å"}, "guest_to_neighbours_A": {"N": [1.37, 1.41, 1.41]}, "largest_move_of_the_host_A": 0.57, "guest_Bader_charge_e": 1.17, "change_in_work_function_eV": 0.31}}, "notes_on_the_results": {"doubts": ["In r²SCAN, PBEsol and RPBE, on the faces, the cell without the guest is magnetic, and the guest can change its moments.", "The clean CoSi2 parts more easily within itself, so this isn't where the joint would break, and its own atoms may also gain by staying on the other face."]}}, "structure": {"about": "The lowest form at the interface, relaxed in r²SCAN, in Å, from the guest outwards. The interface is normal to z.", "cell": [[11.276, 0.0, 0.0], [-5.638, 9.765, 0.0], [-1.147, 0.171, 22.609]], "atoms": "C 0.00 0.00 0.00; N -0.11 0.10 1.39; Co -0.82 1.15 -1.13; Co 1.08 -1.26 -0.92; Si -0.75 -0.86 -2.10; Al 0.35 -1.69 1.91; Al 1.23 1.42 1.87; Al -1.83 0.64 2.06; Si -2.87 -0.29 -0.37; Si 1.61 1.84 -1.77; Si -0.69 -2.88 -0.58; Si 0.14 3.15 -0.47; N 2.03 -2.10 1.40; N 2.91 0.92 1.30; N -0.94 -2.94 1.24; N -3.04 -0.62 1.41; Si -2.74 2.06 -0.28; N 0.57 3.15 1.29; N -2.38 2.31 1.50; Co -2.56 -2.08 -1.58; Si -0.40 1.39 -3.43; Co 3.58 1.06 -0.88; Al 3.25 -0.82 1.90; Si 3.27 -0.99 -1.96; Al -2.70 -2.42 1.81; Si 1.39 -1.69 -3.43; Si 1.55 -3.44 -1.65; N 0.27 -1.64 3.81; N 1.15 1.39 3.77; Al -1.14 3.67 1.92; Co -1.84 3.61 -1.45; N -1.86 0.61 3.90; Co -0.42 -0.72 -4.33; Al -0.12 0.12 4.41; Co 1.74 4.13 -1.64; Si -2.30 -1.86 -3.79; Al 2.40 -3.82 1.93; Co 1.55 2.44 -4.00; Co -4.83 0.97 -0.62; Si 3.49 1.32 -3.28; Si -4.51 -1.01 -1.94; Al 4.23 2.06 1.85; Al -0.53 -4.72 1.77; Si 5.01 -0.77 -0.33; Al 1.97 4.39 1.77; N 3.33 -0.86 3.82; Co -2.33 2.45 -3.92; Si -2.24 -4.19 -2.14; N -2.74 -2.42 3.73; Al -4.85 -0.09 1.96; Al 2.04 -2.12 4.35; Si 1.46 0.37 -5.07; Al 2.90 0.89 4.38; Al -1.01 -2.93 4.34; Al -4.09 2.81 2.05; N -1.04 3.65 3.81; N 5.05 -1.27 1.39; Al 0.71 3.14 4.36; Co 3.30 -0.73 -4.24; Si -4.21 1.35 -3.17; Al -3.16 -0.67 4.41; Si -2.33 0.38 -4.99; Al -2.32 2.38 4.45; Si 3.73 -4.10 -0.51; N -5.30 1.59 1.42; Co 1.46 -3.93 -3.96; Si -4.00 4.17 -0.49; Si -0.39 -2.89 -5.11; Co 5.06 -2.57 -1.61; Co -4.21 -0.71 -4.18; N 2.44 -3.90 3.82; N -0.56 -4.67 3.70; N 4.21 2.13 3.79; N 2.01 4.37 3.70; Si -0.45 3.54 -4.92; N 4.11 -4.31 1.29; Si 1.51 4.69 -3.78; N -4.88 -0.15 3.85; Si -2.33 4.66 -3.43; N -0.14 0.12 6.28; N -4.05 2.87 3.91; Co -2.31 -3.99 -4.46; N -4.38 4.52 1.29; Al 5.45 -3.07 1.83; Si 5.16 -1.81 -3.69; Si -0.42 -0.72 -6.60; Si 3.27 -2.91 -5.04; Si -5.99 2.45 -1.79; Al 5.06 -1.38 4.39; N 2.04 -2.13 6.25; N -1.01 -2.92 6.23; N 2.89 0.89 6.28; Si 3.37 3.50 -5.01; Al 0.29 -1.65 6.78; N 0.72 3.12 6.27; Si 1.46 2.49 -6.46; N -3.18 -0.67 6.31; Al 1.15 1.36 6.87; Al -5.36 1.60 4.43; N -2.31 2.36 6.34; Al -1.88 0.59 6.89; Si 5.21 0.38 -4.99; Si -2.32 2.51 -6.38; N 5.49 -3.13 3.75; Si -4.13 3.59 -4.91; Si 3.32 -0.74 -6.53; Si 5.42 -4.71 -2.07; Al 4.18 -4.37 4.40; Co 1.46 0.35 -7.39; Co -2.32 0.37 -7.28; Al 3.32 -0.87 6.86; Co -6.00 2.51 -4.09; Co -5.83 4.79 -1.57; Si 1.45 -3.99 -6.46; Co 5.17 -3.98 -4.21; Al -2.72 -2.42 6.86; Si -4.19 -0.73 -6.52; Al -4.49 4.62 4.42; Al -1.02 3.63 6.88; Si 7.10 -3.48 -0.69; Co -0.38 -2.90 -7.41; Co -0.44 3.57 -7.20; N 7.18 -3.59 1.18; Si -2.29 -3.99 -6.69; N 5.06 -1.38 6.29; Si -0.44 1.44 -8.07; Al 2.46 -3.86 6.87; Al -0.57 -4.65 6.88; Al 2.04 4.36 6.86; N -5.35 1.61 6.33; Si 1.47 -1.81 -8.14; Si -7.64 3.61 -0.56; Al -4.91 -0.14 6.92; Al -4.05 2.86 6.93; N -7.55 3.84 1.24; Co 3.30 -2.91 -7.36; Si -6.12 4.73 -3.75; Si -2.31 -1.80 -8.10; N 4.20 -4.38 6.30; Co 3.35 3.55 -7.28; N 0.29 -1.66 8.63; Si 3.35 1.42 -8.10; N 1.10 1.33 8.76; Co 5.21 0.35 -7.28; N -1.90 0.56 8.79; N -4.47 4.62 6.31; Co -4.17 3.61 -7.21; Si 7.04 -2.88 -5.08; Al 7.22 -3.65 4.34; Si -4.18 1.45 -8.05; Si -6.04 2.50 -6.46; Si 5.18 -3.99 -6.54; Al 5.51 -3.13 6.87; Al -0.16 0.02 9.35; Si 1.44 4.66 -8.00; N 3.31 -0.85 8.77; N -2.68 -2.44 8.76; Al -7.51 3.87 4.34; N -1.03 3.63 8.78; Si -2.31 4.66 -8.05; Si 1.47 0.35 -9.65; Al 1.97 -2.08 9.35; Si 5.20 -1.82 -8.09; Si -2.30 0.39 -9.53; Al -0.92 -2.88 9.36; Al 0.71 3.11 9.33; N 2.47 -3.83 8.77; Al 2.83 0.91 9.44; N -0.53 -4.65 8.77; Al -2.26 2.32 9.42; N 2.04 4.34 8.76; Al -3.18 -0.73 9.44; N -4.91 -0.15 8.83; Si -0.42 -2.87 -9.68; Al -7.08 2.12 6.91; N -4.03 2.87 8.84; Si -0.45 3.61 -9.51; N 7.24 -3.65 6.25; N -7.51 3.87 6.26; Co -0.43 1.46 -10.43; Co 7.08 -2.89 -7.33; Si 3.31 -2.91 -9.67; Si 3.34 3.57 -9.54; Al 5.00 -1.41 9.42; N 5.53 -3.13 8.77; Co -2.30 -1.73 -10.47; Si 5.24 0.34 -9.53; Si -4.22 3.58 -9.50; Si -0.45 -0.68 -10.99; Al -5.34 1.61 9.55; Co 3.40 1.39 -10.48; Si -6.05 4.66 -8.07; Co 1.45 -1.82 -10.87; Al 4.21 -4.37 9.34; Si 1.47 2.54 -10.88; Co -4.19 1.44 -10.44; Co 1.45 4.69 -10.27; Al -4.40 4.65 9.44; Si -2.32 2.50 -10.89; N -7.08 2.12 8.83; Si 3.37 -0.73 -10.99; Co -2.38 4.65 -10.41; Si -4.20 -0.70 -10.91; Si 1.44 -4.04 -10.97; Si -2.33 -3.98 -10.87; Co 5.23 -1.81 -10.45; Si 7.10 -2.88 -9.58; Al 7.26 -3.67 9.33; Al -7.49 3.92 9.42; Si 5.21 -4.02 -10.87; Si -6.03 2.52 -10.91; Co -6.08 4.67 -10.42"}, "notes_on_the_results": {"doubts": ["A form that counts at the interface moves three or more of the host's atoms by over 0.6 Å in this narrow cell, so its energy may depend on the coverage. "]}, "run_times": ["relaxations with the learned potential PET-MAD, which propose the guest's sites, 3 runs (96 to 212 atoms): 161 to 1,275 s each on 16 vCPUs (AMD EPYC, Intel Xeon).", "r²SCAN relaxation, 25 runs (96 to 212 atoms): 70 to 2,415 s each on 8 vCPUs (AMD EPYC, AMD EPYC 9755, Intel Xeon).", "r²SCAN single point, with a search for lower electronic states, in the DFT code, 2 runs (96 atoms): 477 to 619 s each on 8 vCPUs (AMD EPYC).", "PBEsol stresses of the perfect crystal, for its lattice, in the DFT code (3 atoms): 6 s on 16 vCPUs (AMD EPYC).", "PBEsol single point, with a search for lower electronic states, in the DFT code, 2 runs (96 atoms): 275 to 382 s each on 8 vCPUs (AMD EPYC, Intel Xeon).", "RPBE stresses of the perfect crystal, for its lattice, in the DFT code (3 atoms): 6 s on 16 vCPUs (AMD EPYC).", "RPBE single point, with a search for lower electronic states, in the DFT code, 2 runs (96 atoms): 225 to 265 s each on 8 vCPUs (AMD EPYC, Intel Xeon).", "r²SCAN single point, with a search for lower electronic states, in the DFT code, 6 runs (212 atoms): 1,184 to 5,893 s each on 16 vCPUs (AMD EPYC, Intel Xeon).", "r²SCAN single point, with a search for lower electronic states, in the DFT code, in which at least one calculation stopped for want of memory, 3 runs (212 atoms): 1,190 to 2,881 s each on 16 vCPUs (AMD EPYC, Intel Xeon).", "r²SCAN single point, with a search for lower electronic states, in the DFT code, 5 runs (212 atoms): 75 to 163 s each on one H100.", "PBEsol single point, with a search for lower electronic states, in the DFT code, 3 runs (212 atoms): 45 to 83 s each on one H100.", "PBEsol single point, with a search for lower electronic states, in the DFT code (212 atoms): 445 s on 16 vCPUs (AMD EPYC).", "RPBE single point, with a search for lower electronic states, in the DFT code, 3 runs (212 atoms): 28 to 86 s each on one H100.", "RPBE single point, with a search for lower electronic states, in the DFT code, 2 runs (212 atoms): 35 to 84 s each on one H200.", "r²SCAN relaxation (212 atoms): 1,210 s on 16 vCPUs (AMD EPYC).", "r²SCAN relaxation, 20 runs (212 atoms): 36 to 61 s each on one H100.", "r²SCAN single point, with a search for lower electronic states, in the DFT code (212 atoms): 40 s on one H200.", "PBEsol single point, with a search for lower electronic states, in the DFT code (212 atoms): 91 s on one H200."]}